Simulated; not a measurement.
{"what": "Modifying a surface, as before an etch: Se replaced by S, on a monolayer of MoSe₂", "coverage": "12 exchanges in the cell, which is 7.9 per nm², or 3/4 for each (1×1) cell of the unreconstructed face", "series": "The coverage changes, through 1, 4, 8, 12 and 16 in the cell.", "method": "Plane-wave PAW DFT in our DFT code, with a smooth cutoff centred on 570 eV, a Γ-centred 3×3 mesh, a dipole correction, and Gaussian smearing of 0.02 eV, extrapolated to zero. Slabs and gases were relaxed in r²SCAN+rVV10. RPBE, rev-vdW-DF2 and HSE06 are single points on the r²SCAN+rVV10 structures and lattice, and of those only rev-vdW-DF2 has dispersion. The cell keeps the untreated lattice, so a modified layer can be strained. Energies have no zero-point, thermal or spin–orbit terms, and none is a barrier. Each slab's energy had a search for lower electronic states, spin-polarised ones included (a lighter one in HSE06). Each gas is the lowest of a few shapes, in each functional's own lowest spin, which needn't be the measured ground state.", "starting_surface": "Mo₁₆Se₃₂, over 151.4 Å². The sheet has the bulk crystal's lattice, and its lowest plane of atoms is held.", "search": "Basin hopping with short anneals, on the learned potential PET-MAD-S (1.6), which has no spin, tried 18,034 structures, with the added atoms on the surface, in its bonds and beneath it. The lowest structures on like materials were also tried here, first on a learned potential. The surface's own atoms could move, but none was added or lost beyond the exchange, which fixes only the net composition. A structure didn't count if a molecule had come off, if two like added atoms had bonded, if one lay among the held atoms, or if it stood over 6 Å above the starting top. DFT calculated 3 of them and relaxed 3, with PET-MAD-S choosing the optimiser's steps. The lowest in this cell needn't be the real surface's form, nor one that it can reach.", "known_errors": "This surface's values haven't been checked against measurements. On elemental metals, r²SCAN+rVV10 overbound 14 measured adatoms by a mean 12% of their bonds (0.41 eV), and RPBE erred by 5%. Against nine measured enthalpies of reactions among main-group gases, the bare electronic energies were off by a mean 2% (0.16 eV) in r²SCAN+rVV10, 8% in RPBE, 5% in rev-vdW-DF2 and 2% in HSE06. Against four of tungsten's fluorides, which also lack spin–orbit coupling, r²SCAN+rVV10 overbound by a mean 7% (0.9 eV). Removal energies haven't been checked against measurements, and aren't etch rates. They can jump by several eV between coverages, with how well the hole heals. Of about 1,600 whose remaining atoms another calculation also reached, a fifth were over 10% lower with the rest in its lowest known form. RPBE's removal energies can be far below the others'. In one test each on Si, TiN and HfO₂, relaxing the slabs in RPBE at its own volume raised them by 1, 5 and 19% (up to 0.65 eV), which closed under a fifth of that difference. A second search, twice as hard and from another seed, ended over 0.05 eV a cell above or below the first in 3 of 78 plain overlayers, and in 33 of 76 rebuilt layers. Those 33 differed by a median 3% of the mean reaction energy (0.04 eV), and four by over 10%. On the same structures and one k-point, VASP differed from our DFT code by a mean 0.7% in both 173 reaction energies (0.01 eV) and 100 removal energies (0.03 eV).", "lowest_structure_in_r²SCAN+rVV10": "The added atoms lie on the surface, and break none of its back bonds.", "reaction_energies_eV (negative is downhill)": [{"reaction": "Se(surface) + H₂S(g) → S(surface) + H₂Se(g)", "mean_from_the_starting_surface": {"r²SCAN+rVV10": 0.18, "RPBE": 0.13, "rev-vdW-DF2": 0.15, "HSE06": 0.21}, "methods_on_its_sign": "they agree", "mean_from_8_to_12_in_the_cell": {"r²SCAN+rVV10": 0.21, "RPBE": 0.16, "rev-vdW-DF2": 0.18, "HSE06": 0.25}}, {"reaction": "Se(surface) + 1/2 S₂(g) → S(surface) + 1/2 Se₂(g)", "mean_from_the_starting_surface": {"r²SCAN+rVV10": -0.21, "RPBE": -0.3, "rev-vdW-DF2": -0.26, "HSE06": -0.2}, "methods_on_its_sign": "they agree"}], "taking_off_an_atom": {"about": "The energy to take one atom of the surface into the gas, alone or with ligands from within 5 Å. PET-MAD-S ranked up to 12 unlike atoms that have enough within that reach, mostly with only their own and the nearest others, and DFT relaxed what the easiest of those left behind. That had no further search, so each value is an upper bound on its reaction's energy in this cell. A lone atom was taken from a modified site. Bonds and moves are net changes, since a like atom can drop into the hole. Only these products were tried.", "from_the_starting_surface": [{"leaves_as": "Se(g)", "its_unpaired_electrons_in_r²SCAN+rVV10": 2, "energy_eV": {"r²SCAN+rVV10": 5.69, "RPBE": 4.64, "rev-vdW-DF2": 5.6, "HSE06": 5.48}, "methods_on_the_sign": "they agree", "bonds_cut": {"Mo–Se": 3}, "atoms_tried": 1, "largest_move_of_the_rest_Å": 0.07}]}, "the_modified_layer": {"about": "All in r²SCAN+rVV10, as means over each group. For the surface's own atoms, two numbers are the values before and after the modification. Bonds are judged by distance. A back bond joins two of the starting surface's atoms, other than H and terminal groups, and counts as broken once it's 25% longer or another atom has gone into it. ICOHP (more negative for a stronger covalent bond, and not a bond energy) and the bond order ICOBI come from our DFT code's own, still provisional projection, and compare only between bonds of the same elements. Bader's charges are left out where their basins are in doubt. Löwdin's depend on the projection, and show only trends.", "added_atoms": [{"atoms": "12 S, bonded to 3 Mo", "height_over_those_Å": 1.5, "Bader_charge_e": -0.71, "Löwdin_charge_e": -0.18, "S–Mo": {"length_Å": 2.422, "ICOHP_eV": -3.41, "ICOBI": 0.65}}], "lowest_and_highest_added_atom_over_the_starting_top_Å": [-0.15, -0.15], "mean_distance_to_the_nearest_like_added_atom_Å": {"S": 3.29}, "the_surface's_atoms": [{"atoms": "12 Mo, bonded to 2 S of the added atoms", "rise_Å": 0.01, "Bader_charge_e": [1.08, 1.18], "change_of_Löwdin_charge_e": 0.06, "back_bonds_an_atom": {"before": 6.0, "kept": 4.0, "lost_in_the_exchange": 2.0}, "kept_back_bonds": {"to": "Se", "length_Å": [2.527, 2.535], "ICOHP_eV": [-3.12, -3.09], "ICOBI": [0.65, 0.654]}}, {"atoms": "4 Mo, bonded to 3 S of the added atoms", "rise_Å": 0.01, "Bader_charge_e": [1.08, 1.23], "change_of_Löwdin_charge_e": 0.07, "back_bonds_an_atom": {"before": 6.0, "kept": 3.0, "lost_in_the_exchange": 3.0}, "kept_back_bonds": {"to": "Se", "length_Å": [2.527, 2.532], "ICOHP_eV": [-3.12, -3.1], "ICOBI": [0.65, 0.651]}}], "broken_back_bonds_in_the_cell": 0}, "levels_eV": {"about": "The edges are the highest filled and lowest empty levels on the mesh, from the vacuum over the top face.", "edges": {"r²SCAN+rVV10": {"before": {"whole_slab": [-5.58, -4.02]}, "after": {"whole_slab": [-6.0, -4.65]}}, "HSE06": {"before": {"whole_slab": [-5.73, -3.82]}, "after": {"whole_slab": [-6.26, -4.5]}}}, "rise_of_the_vacuum_level_over_the_held_atoms'_potential": {"r²SCAN+rVV10": 0.52, "RPBE": 0.54, "rev-vdW-DF2": 0.52, "HSE06": 0.56}}, "other_structures": {"others_that_r²SCAN+rVV10_relaxed_to_within_0.01_to_0.2_eV_a_cell": 1, "some_with_other_sites_or_bonds (which needn't be the next lowest)": [{"r²SCAN+rVV10_energy_above_this_one_eV_a_cell": 4.32, "added_atoms": "11 S bonded to 3 Mo; 1 S bonded to 3 Mo and 1 Se, with at least one of those over 0.6 Å above it. Broken bonds of the surface's own: 3."}]}, "structure": {"about": "Relaxed in r²SCAN+rVV10, in Cartesian Å, and without its 0 deepest atoms.", "cell": [[13.222, 0.0, 0.0], [-6.611, 11.45, 0.0], [0.0, 0.0, 23.0]], "added": ["S 9.92 3.82 5.17", "S 6.62 3.81 5.17", "S 8.26 0.96 5.17", "S 4.95 6.69 5.17", "S 1.65 6.68 5.17", "S 6.61 9.54 5.17", "S 3.31 9.54 5.17", "S 4.96 0.96 5.17", "S -1.65 6.67 5.17", "S -3.31 9.55 5.17", "S 0.00 3.82 5.17", "S 1.66 0.95 5.17"], "others": ["Se 8.26 6.68 5.33", "Se 0.00 9.54 5.33", "Se 11.57 0.95 5.33", "Se 3.30 3.82 5.33", "Mo -3.29 7.64 3.67", "Mo 1.67 10.50 3.67", "Mo 4.97 4.78 3.67", "Mo 0.01 1.92 3.67", "Mo 8.27 4.76 3.67", "Mo 6.60 7.64 3.67", "Mo 9.90 1.92 3.67", "Mo 6.61 1.91 3.67", "Mo 3.30 7.63 3.67", "Mo -1.66 10.51 3.67", "Mo 0.00 7.62 3.67", "Mo -1.65 4.77 3.67", "Mo 1.64 4.78 3.67", "Mo 4.96 10.48 3.67", "Mo -4.96 10.50 3.67", "Mo 3.31 1.89 3.67", "Se 8.26 0.96 2.00", "Se 8.26 6.68 2.00", "Se 6.61 3.82 2.00", "Se 4.96 6.68 2.00", "Se -3.30 9.54 2.00", "Se 9.92 3.82 2.00", "Se -1.65 6.68 2.00", "Se 3.31 3.82 2.00", "Se 6.61 9.54 2.00", "Se 4.96 0.96 2.00", "Se 3.30 9.54 2.00", "Se 0.00 9.54 2.00", "Se 11.57 0.95 2.00", "Se 1.65 6.68 2.00", "Se 0.00 3.82 2.00", "Se 1.65 0.95 2.00"]}, "run_times": ["r²SCAN+rVV10 relaxation of the starting surface in our DFT code, with other functionals' single points (48 atoms): 2,055 s on 16 vCPUs (AMD EPYC 9755).", "r²SCAN+rVV10 relaxations of a gas in our DFT code, with other functionals' single points, 5 runs (1 to 3 atoms): 191 to 1,272 s each on 8 vCPUs (AMD EPYC, AMD EPYC 9755).", "relaxations with the treatment undone, on the learned potential PET-MAD-S (1.6): 24 s on 16 vCPUs (AMD EPYC 9755).", "r²SCAN+rVV10 relaxations of the surfaces that products leave behind, in our DFT code, with other functionals' single points (47 atoms): 3,136 s on 16 vCPUs (Intel Xeon Platinum 8488C).", "HSE06 single points in our DFT code, from r²SCAN+rVV10's states, 2 runs (47 to 48 atoms): 52 to 86 s each on one H100.", "basin hopping on the learned potential PET-MAD-S (1.6), 2 runs (48 atoms): 3,655 to 4,009 s each on 16 vCPUs (AMD EPYC 9755).", "r²SCAN+rVV10 relaxations of a coverage's candidates in our DFT code, with other functionals' single points (48 atoms): 3,010 s on 16 vCPUs (AMD EPYC 9755).", "relaxations with a learned potential, and not DFT (48 atoms): 1 s on one shared H100.", "a look for atoms to remove, on the learned potential PET-MAD-S (1.6): 1 s on 16 vCPUs (AMD EPYC 9755)."]}